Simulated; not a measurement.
{"formula": "Np4PuS10", "space_group": "I4/m", "property": "Bader charges", "method": {"name": "r²SCAN, with Bader's analysis of the density", "program": "our DFT code", "known_error": "In our tests on over 100 crystals, our DFT code's and VASP's mean charges of an element differed by 0.01 e in the median, and by about 0.3 e at most, in perchlorates, where our DFT code's match a calculation with all the electrons."}, "notes": ["A Bader charge is not an oxidation state: in a salt it's usually smaller, and in an alloy it also counts how the atoms share the space.", "Our own script averages the atoms' charges, and gives any maximum of the density on a bond between two like atoms of a non-metal or metalloid to those atoms.", "The values leave out spin–orbit coupling.", "The remaining notes are on the crystal's structure and ground state.", "A partly filled 5f shell has several states in r²SCAN, and a calculation can end in one that is up to 0.1 eV per atom above the lowest, with another gap and another ranking of the magnetic orders.", "The ground state's moments on neptunium and plutonium are the spins alone, without the orbital moments that spin–orbit coupling brings. The real moments on neptunium and plutonium, and their order, may be quite different, or they may vanish.", "r²SCAN puts the filled 5f levels of neptunium and plutonium too high and the empty ones too low, so the real gap may be much wider than r²SCAN's.", "r²SCAN can choose the wrong magnetic order, or give one to a crystal that really has none."], "caution": "The crystal's structure or ground state is in some doubt; see the notes after the results.", "structure": {"cell": {"a": 10.236, "c": 6.523}, "sites": [["Np", "8h", 0.2001, 0.3994, 0], ["Pu", "2a", 0, 0, 0], ["S", "4d", 0, 0.5, 0.25], ["S", "16i", 0.0999, 0.1995, 0.2512]], "relaxed_in": "r²SCAN", "starting_structure": "a calculated one from the Alexandria database"}, "values": {"mean_charges_e": {"Np": 2.08, "Pu": 1.99, "S": -1.03}, "mean_basin_volumes_Å3": {"Np": 18.6, "Pu": 18.5, "S": 24.9}}, "ground_state": {"method": "r²SCAN", "program": "our DFT code", "energy_above_hull_meV_per_atom": 24, "magnetic_order": "ferromagnetic", "kind_of_order_is_decided_in_this_method": false}, "notes_on_the_results": {"notes": ["The remaining notes are on the crystal's structure and ground state.", "The magnetic order is undecided, since the lowest states are too close to rank with confidence.", "The gap depends on the order: in r²SCAN and on the same k-points, another state, with opposed spins and no net moment, has a gap that is 0.34 eV wider."]}, "run_times": {"this_property": ["Our DFT code, r²SCAN single point with Bader charges (15 atoms, 192 k-points, spin-polarised): 71 s on 16 vCPUs (Intel Xeon)."]}}